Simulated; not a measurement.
{"formula": "BaSrAu2", "space_group": "Amm2", "property": "Bader charges", "method": {"name": "r²SCAN, with Bader's analysis of the density", "program": "our DFT code", "known_error": "In our tests on over 100 crystals, our DFT code's and VASP's mean charges of an element differed by 0.01 e in the median, and by about 0.3 e at most, in perchlorates, where our DFT code's match a calculation with all the electrons."}, "notes": ["A Bader charge is not an oxidation state: in a salt it's usually smaller, and in an alloy it also counts how the atoms share the space.", "Our own script averages the atoms' charges, and gives any maximum of the density on a bond between two like atoms of a non-metal or metalloid to those atoms.", "Electrons between the atoms, as in an electride, count as an atom's unless the density has a maximum there.", "The values leave out spin–orbit coupling."], "structure": {"cell": {"a": 4.838, "b": 4.394, "c": 11.904}, "sites": [["Ba", "2a", 0, 0, 0], ["Sr", "2b", 0.5, 0, 0.2736], ["Au", "2a", 0, 0, 0.7182], ["Au", "2b", 0.5, 0, 0.5635]], "relaxed_in": "r²SCAN", "starting_structure": "a calculated one from the Alexandria database"}, "values": {"mean_charges_e": {"Ba": 1.21, "Sr": 1.35, "Au": -1.28}, "mean_basin_volumes_Å3": {"Ba": 29.0, "Sr": 22.1, "Au": 37.7}}, "ground_state": {"method": "r²SCAN", "program": "our DFT code", "energy_above_hull_meV_per_atom": 13, "magnetic_order": "none"}, "run_times": {"this_property": ["Our DFT code, r²SCAN single point with Bader charges (4 atoms, 1,600 k-points): 54 s on 4 vCPUs (AMD EPYC)."]}}